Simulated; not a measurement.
{"material": "amorphous Si₅₂C₄₈ at 2.292 g/cm³", "family": "covalent amorphous films", "design": {"base": "C", "second": "Si", "second_percent": 52, "third": null, "third_percent": 0, "fourth": null, "fourth_percent": 0, "packing": 89}, "nominal_atomic_percent": {"C": 48.0, "Si": 52.0}, "method": "One cell of this glass, which learned potentials quenched from the melt and DFT then relaxed. One cell's values scatter about the glass's. Springs hindered gas molecules from forming while it was hot, and where there is Si they also hinder any O from bonding to C or H. The density is an input. So fast a quench leaves far more dangling bonds than a real film has, and the composition may really crystallise or unmix. VASP then calculated the cells in r²SCAN+rVV10 at one k-point, without spin. A cell counts as relaxed if no force is over 0.15 eV/Å. A learned potential proposes how the ions follow a strain or a field, and directions in which it slides are pinned. That can leave one cell's modulus a fifth too high. The moduli are Voigt's averages, an upper bound. Neighbours are counted within 0.4 Å of the sum of their covalent radii but not across four-membered rings, and their means are over the atoms other than hydrogen. The mean bond length averages each kind of bond's median, and leaves out bonds to hydrogen. The formation energy is from the elements' crystals and molecules, whose runs had their own cutoff and k-meshes, with no correction. The electrons' responses are plain r²SCAN's. The spectrum is of independent electrons on a finer mesh, with the empty bands raised by HSE06's shift. The index is at 633 nm, from ε∞ in a finite field, with that spectrum's dispersion. A defect's absorption can pull a cell's index below √ε∞.", "check_against_measurements": {"summary": "Against measurements on deposited films, at their measured densities, this method's mean error, and its root-mean-square error in a change, were: Young's modulus 15% high and 31% (9 cases, and 4 with no value); index 31% high and 76% (10 cases, and 7 with no value); dielectric constant κ 4% low and 23% (13 cases, and 1 with no value). Over amorphous materials of all sorts, they were 1% high and 2% for 50 bond lengths, and 1% high and 13% for 53 coordination numbers. The index did no better than predicting no change. No formation energy or thermal conductivity was compared.", "properties": {"Young's modulus": {"bar": "missed, with an error in a change of 31%, against a bar of 22% and 143% for predicting no change", "least_change_taken_as_resolved": "37%"}, "dielectric constant κ": {"bar": "missed, with an error in a change of 23%, against a bar of 15% and 40% for predicting no change", "least_change_taken_as_resolved": "27%"}, "mean bond length": {"bar": "missed, with an error in a change of 2.7% among films, against a bar of 2% and 22% for predicting no change", "least_change_taken_as_resolved": "4%"}, "mean coordination number": {"bar": "missed, with an error in a change of 13% (15% among films), against a bar of 10% and 69% for predicting no change", "least_change_taken_as_resolved": "17%"}}, "failed": {"refractive index": "an error in a change of 76%, against a bar of 3.5% and 18% for predicting no change"}}, "atoms_in_the_cell": {"C": 48, "Si": 52}, "density_g_per_cm3": 2.292, "youngs_modulus_gpa": 172.235, "mean_coordination": 3.72, "mean_bond_length_angstrom": 1.939, "formation_energy_ev_per_atom": 0.324, "pressure_gpa": -9.398, "static_dielectric_constant": 11.561, "refractive_index": 2.934, "bulk_modulus_gpa": 76.039, "shear_modulus_gpa": 76.72, "electronic_dielectric_constant": 7.535, "hse06_gap_between_levels_at_gamma_ev": 0.971, "failures": [], "structure_from_the_learned_potential": {"cubic_cell_side_angstrom": 11.385, "positions_angstrom": {"C": [[9.84, 5.782, 5.863], [5.474, 9.499, 2.127], [3.402, 3.809, 8.417], [0.745, 7.962, 9.17], [8.051, 7.795, 1.303], [10.822, 7.134, 3.178], [4.338, 4.643, 11.241], [5.229, 9.623, 5.522], [1.471, 5.653, 6.564], [2.372, 0.389, 0.856], [4.015, 0.85, 6.874], [1.33, 0.006, 5.896], [5.656, 7.487, 11.118], [3.054, 9.172, 11.03], [5.584, 3.462, 6.802], [2.82, 2.884, 5.394], [7.382, 5.022, 0.07], [3.203, 6.672, 9.473], [3.064, 3.055, 2.365], [10.36, 6.256, 0.101], [9.822, 11.337, 6.674], [5.611, 6.303, 2.367], [8.614, 5.57, 2.923], [7.683, 8.125, 4.052], [8.211, 8.633, 6.556], [6.903, 5.549, 5.463], [6.336, 10.14, 10.959], [1.192, 4.453, 10.255], [1.244, 8.912, 2.166], [7.189, 0.071, 4.971], [11.285, 2.857, 6.629], [8.362, 7.964, 9.638], [6.755, 0.417, 7.741], [2.069, 5.954, 1.397], [4.137, 6.587, 6.674], [11.186, 7.357, 8.58], [6.041, 5.639, 8.719], [2.905, 9.418, 7.786], [3.589, 0.331, 3.794], [5.98, 3.511, 3.75], [2.162, 8.194, 4.856], [0.432, 4.369, 3.915], [3.204, 5.366, 3.944], [8.203, 2.722, 6.662], [6.631, 3.12, 9.661], [11.293, 8.613, 6.004], [5.7, 8.687, 8.368], [9.458, 4.878, 9.075]], "Si": [[2.891, 1.186, 2.389], [11.289, 6.755, 6.669], [3.685, 6.48, 2.576], [0.474, 8.377, 4.072], [6.721, 5.267, 3.546], [9.739, 6.813, 9.679], [5.709, 5.827, 0.55], [0.502, 7.106, 1.564], [5.139, 7.141, 9.402], [11.305, 0.987, 6.408], [6.548, 7.955, 2.489], [4.466, 8.542, 6.945], [4.438, 10.093, 3.708], [1.594, 9.566, 6.254], [4.977, 4.188, 9.496], [3.925, 3.642, 3.99], [2.88, 8.533, 3.191], [5.61, 0.039, 6.226], [2.088, 10.005, 0.902], [6.493, 10.833, 1.333], [5.892, 10.566, 9.086], [10.336, 5.427, 3.97], [7.486, 8.407, 8.189], [4.151, 3.008, 0.792], [2.821, 0.934, 5.399], [8.663, 5.97, 1.033], [2.953, 1.248, 10.677], [2.599, 5.506, 10.997], [1.121, 3.868, 5.609], [4.78, 9.063, 0.272], [2.508, 8.416, 9.443], [5.633, 5.429, 6.858], [7.576, 4.823, 9.579], [1.968, 3.091, 9.386], [10.859, 4.77, 10.454], [9.739, 3.899, 7.004], [7.348, 8.381, 11.089], [2.753, 6.46, 5.386], [2.882, 5.676, 7.887], [8.205, 6.882, 5.555], [6.271, 2.316, 2.269], [1.846, 4.569, 2.774], [7.615, 0.597, 3.142], [3.659, 11.177, 8.449], [7.115, 9.49, 5.191], [8.217, 0.767, 6.473], [9.829, 9.588, 6.476], [3.918, 2.76, 6.921], [7.124, 3.153, 0.132], [8.985, 7.518, 2.9], [6.876, 3.593, 5.525], [6.748, 2.368, 7.944]]}}, "structure_relaxed_by_dft": {"cubic_cell_side_angstrom": 11.385, "positions_angstrom": {"C": [[9.837, 5.771, 5.86], [5.509, 9.52, 2.132], [3.382, 3.826, 8.396], [0.705, 8.004, 9.118], [8.037, 7.778, 1.297], [10.822, 7.132, 3.186], [4.286, 4.738, 11.169], [5.212, 9.616, 5.525], [1.466, 5.627, 6.548], [2.398, 0.424, 0.875], [4.011, 0.86, 6.876], [1.335, 11.374, 5.82], [5.64, 7.513, 11.109], [3.036, 9.193, 11.052], [5.573, 3.481, 6.804], [2.832, 2.885, 5.357], [7.297, 4.969, 0.117], [3.166, 6.702, 9.456], [3.175, 3.076, 2.301], [10.338, 6.259, 0.123], [9.839, 11.317, 6.666], [5.581, 6.309, 2.369], [8.605, 5.57, 2.936], [7.676, 8.113, 4.058], [8.211, 8.604, 6.561], [6.898, 5.543, 5.463], [6.334, 10.176, 10.963], [1.177, 4.458, 10.261], [1.233, 8.927, 2.189], [7.209, 0.017, 5.023], [11.291, 2.838, 6.601], [8.359, 7.977, 9.639], [6.753, 0.417, 7.755], [2.063, 5.968, 1.4], [4.13, 6.597, 6.677], [11.174, 7.349, 8.547], [6.042, 5.656, 8.708], [2.888, 9.419, 7.79], [3.685, 0.4, 3.79], [6.048, 3.491, 3.761], [2.167, 8.17, 4.861], [0.426, 4.333, 3.878], [3.228, 5.343, 3.941], [8.2, 2.703, 6.678], [6.548, 3.097, 9.679], [11.296, 8.607, 5.996], [5.704, 8.693, 8.356], [9.432, 4.877, 9.118]], "Si": [[2.957, 1.231, 2.39], [11.306, 6.726, 6.609], [3.671, 6.486, 2.575], [0.471, 8.381, 4.077], [6.724, 5.272, 3.545], [9.708, 6.808, 9.72], [5.669, 5.861, 0.54], [0.481, 7.105, 1.571], [5.135, 7.162, 9.39], [11.328, 0.963, 6.381], [6.538, 7.945, 2.48], [4.453, 8.544, 6.944], [4.432, 10.1, 3.696], [1.604, 9.558, 6.23], [4.944, 4.22, 9.445], [3.979, 3.624, 3.959], [2.879, 8.54, 3.197], [5.599, 0.032, 6.237], [2.071, 10.042, 0.922], [6.585, 10.828, 1.352], [5.897, 10.579, 9.086], [10.341, 5.41, 3.948], [7.481, 8.405, 8.19], [4.195, 3.087, 0.654], [2.84, 0.939, 5.37], [8.611, 5.939, 1.045], [2.953, 1.237, 10.65], [2.578, 5.561, 10.978], [1.126, 3.851, 5.568], [4.792, 9.09, 0.27], [2.514, 8.448, 9.452], [5.629, 5.44, 6.86], [7.528, 4.783, 9.626], [1.974, 3.101, 9.409], [10.849, 4.785, 10.457], [9.746, 3.88, 6.984], [7.335, 8.394, 11.089], [2.756, 6.447, 5.38], [2.87, 5.679, 7.874], [8.209, 6.86, 5.563], [6.717, 2.291, 2.456], [1.865, 4.567, 2.771], [7.734, 0.448, 3.246], [3.654, 11.181, 8.452], [7.095, 9.451, 5.218], [8.227, 0.743, 6.525], [9.826, 9.564, 6.496], [3.907, 2.768, 6.897], [6.73, 3.122, 0.235], [8.985, 7.511, 2.896], [6.891, 3.59, 5.552], [6.712, 2.374, 7.947]]}}, "run_times": ["melt and quenches on learned NEPs in LAMMPS, and an anneal on PET-MAD-S 1.6, 6 runs (100 atoms): 4,670 to 5,058 s each on 4 vCPUs (AMD EPYC).", "r²SCAN+rVV10 relaxation in VASP, 6 runs (100 atoms): 372 to 2,454 s each on 16 vCPUs (AMD EPYC).", "r²SCAN response to a field in VASP, 4 runs (100 atoms): 767 to 2,257 s each on 16 vCPUs (AMD EPYC, Intel Xeon).", "r²SCAN response to a field in VASP (again, by damped steps, as the Born charges had missed their sum rule), 4 runs (100 atoms): 2,135 to 7,849 s each on 16 vCPUs (AMD EPYC, Intel Xeon).", "r²SCAN+rVV10 force constants in VASP, 4 runs (100 atoms): 570 to 889 s each on 16 vCPUs (AMD EPYC).", "r²SCAN+rVV10 elastic constants in VASP, 6 runs (100 atoms): 506 to 1,333 s each on 16 vCPUs (AMD EPYC, Intel Xeon).", "HSE06 levels in VASP, 4 runs (100 atoms): 82 to 129 s each on 16 vCPUs (AMD EPYC, Intel Xeon).", "r²SCAN optical spectrum in VASP, 4 runs (100 atoms): 282 to 467 s each on 16 vCPUs (AMD EPYC, Intel Xeon)."]}